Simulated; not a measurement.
{"formula": "Nd2Sb", "space_group": "I4/mmm", "property": "plasma frequency and Fermi velocity", "method": {"name": "r²SCAN+rVV10", "program": "Our DFT code and BoltzTraP2 26.3.1", "known_error": "In our tests on 28 metals, its plasma frequencies missed the measured ones by 13% in the median and were mostly too high, most of all in the magnets Fe and FeSn, at 1.7 and 2.6 times the measured."}, "notes": ["BoltzTraP2 interpolated the bands from 1826 irreducible k-points. The sums over the Fermi surface are at 300 K, without spin–orbit coupling. The plasma frequency is Drude's, unscreened. All electrons are taken to have one mean free path λ, which isn't calculated. Correlations that make electrons heavier are left out.", "These are the figures of the magnetic order that is given, and can change much with that order.", "The remaining notes are on the crystal's structure and ground state.", "Nd is calculated as trivalent, with its 4f electrons held in the core, so their moment and levels are left out. Its PAW file is pslibrary's, regenerated with an added f projector that was set by agreement with VASP.", "The ground state's values with spin–orbit coupling are our DFT code's without it, plus the changes that VASP finds in r²SCAN, since our DFT code can't add it with our PAW files that hold 4f electrons in the core."], "caution": "The crystal's structure or ground state is in some doubt; see the notes after the results.", "values": {"plasma_frequency_eV": 2.97, "rms_fermi_velocity_1e5_m_per_s": 3.47, "resistivity_times_mean_free_path_1e-16_ohm_m2": 22.1, "lowest_plasma_frequency_eV": 2.03, "highest_plasma_frequency_eV": 3.34, "resistivity_times_mean_free_path_along_best_axis_1e-16_ohm_m2": 18.4, "resistivity_times_mean_free_path_along_worst_axis_1e-16_ohm_m2": 37.4, "spin_polarisation_of_current_percent": 28}, "structure": {"cell": {"a": 4.538, "c": 17.75}, "sites": [["Nd", "4c", 0, 0.5, 0], ["Nd", "4e", 0, 0, 0.18], ["Sb", "4e", 0, 0, 0.3621]], "relaxed_in": "r²SCAN+rVV10", "starting_structure": "a measured one from the Crystallography Open Database"}, "ground_state": {"method": "r²SCAN+rVV10", "program": "our DFT code", "energy_above_hull_meV_per_atom": 0, "magnetic_order_without_4f_moments": "ferromagnetic"}, "notes_on_the_results": {"notes": ["The plasma frequency is 3.34 eV in the ab plane and 2.03 along c, with a root mean square of 2.97.", "The resistivity times λ is 18.4 × 10⁻¹⁶ Ω m² in the ab plane and 37.4 along c, with a harmonic mean of 22.1.", "The mean plasma frequency is 2.38 eV for the majority spin and 1.78 eV for the minority spin, which add in squares. In these sums the two spins have 0.28 and 0.57 states per eV and atom, with root-mean-square velocities of 4.85 and 2.53 × 10⁵ m/s. With one relaxation time, the current's spin polarisation is 28%, in favour of the majority spin.", "The remaining notes are on the crystal's structure and ground state.", "DFT often gives a metal weak moments, outside its 4f shells, that the real one lacks, so this one's may not be real."]}, "run_times": {"this_property": ["Our DFT code, r²SCAN+rVV10 single point with band energies, 10 runs (6 atoms, 512 k-points, spin-polarised): from 13 s (bands at 48 k-points) to 30 s (bands at 913 k-points) on 16 vCPUs (AMD EPYC), summing to 3.7 min.", "BoltzTraP2, band interpolation and Boltzmann transport, 5 runs (6 atoms, 10 bands): from 4 s (48 irreducible k-points) to 24 s (1,826 irreducible k-points) on 4 vCPUs (Intel Xeon), summing to 47 s.", "Together these used 62 vCPU-minutes."]}}